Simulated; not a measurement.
{"formula": "La6SbSe2S3", "space_group": "C2/m", "property": "electric field gradients and quadrupole couplings", "method": {"name": "r²SCAN+rVV10", "program": "dft", "known_error": "In our tests on 74 crystals, 83 quadrupole couplings of various elements lay typically 10% from the measured ones, and within 25% four times in five, though small ones can be far off."}, "notes": ["The gradients are for atoms at rest. Vzz is the tensor's principal value of largest size. A coupling is the size of eQVzz/h, for the isotope's tabulated quadrupole moment Q (Stone, IAEA, INDC(NDS)-0833, 2021). A site's number counts its element's sites in the structure's order.", "Spin–orbit coupling is left out, which can move the gradients at and beside Sb. In our tests it moved some heavy elements' by next to nothing, and Bi's in Bi₂Se₃ by over half."], "caution": "Some of these results are doubtful; see the notes after them.", "values": {"sites": {"La1": {"Vzz_1e21_V_per_m2": 0.7, "asymmetry": 0.11, "isotope": "139La", "quadrupole_coupling_size_MHz": 3.5, "highest_NQR_line_MHz": 0.749}, "La2": {"Vzz_1e21_V_per_m2": -5.12, "asymmetry": 0.05, "isotope": "139La", "quadrupole_coupling_size_MHz": 25.5, "highest_NQR_line_MHz": 5.47}, "La3": {"Vzz_1e21_V_per_m2": 5.12, "asymmetry": 0.29, "isotope": "139La", "quadrupole_coupling_size_MHz": 25.5, "highest_NQR_line_MHz": 5.42}, "Sb": {"Vzz_1e21_V_per_m2": -1.18, "asymmetry": 0.84, "Vzz_axis": "at 54° to its shortest bond (to La)", "isotope": "121Sb", "quadrupole_coupling_size_MHz": 15.5, "highest_NQR_line_MHz": 4.21}, "Se": {"Vzz_1e21_V_per_m2": -1.32, "asymmetry": 0.72}, "S1": {"Vzz_1e21_V_per_m2": 0.8, "asymmetry": 0.84, "isotope": "33S", "quadrupole_coupling_size_MHz": 1.34, "highest_NQR_line_MHz": 0.744}, "S2": {"Vzz_1e21_V_per_m2": -0.55, "asymmetry": 0.06, "isotope": "33S", "quadrupole_coupling_size_MHz": 0.924, "highest_NQR_line_MHz": 0.462}}}, "structure": {"cell": {"a": 18.7, "b": 4.275, "c": 8.576, "beta": 103.83}, "sites": [["La", "4i", 0.1622, 0, 0.5921], ["La", "4i", 0.1733, 0, 0.0741], ["La", "4i", 0.4972, 0, 0.2672], ["Sb", "2a", 0, 0, 0], ["Se", "4i", 0.3312, 0, 0.6645], ["S", "2c", 0, 0, 0.5], ["S", "4i", 0.3349, 0, 0.1699]], "relaxed_in": "r²SCAN+rVV10", "starting_structure": "a calculated one from the Alexandria database"}, "ground_state": {"method": "r²SCAN+rVV10", "program": "dft", "energy_above_hull_meV_per_atom": 22, "magnetic_order": "none"}, "notes_on_the_results": {"notes": ["At Sb, a coarser mesh of k-points changes the gradient by 10%.", "By Löwdin's projections, Sb's p orbital along the axis of Vzz holds 1.28 electrons, and the two across it 1.28 each on average. These counts move charge from anions to cations, so they compare only between sites with like neighbours, and to about 0.03 electron. In our tests an imbalance of under 0.2 electron followed the gradient poorly.", "At La1, La2, La3, Se, S1 and S2, a coarser mesh of k-points may change the gradient by up to a quarter, or by 0.04 × 10²¹ V/m² where it is small.", "Where the asymmetry is near 1, Vzz's sign and axis say little."]}, "run_times": {"this_property": ["r²SCAN+rVV10 single point with electric field gradients, 2 runs (12 atoms): 19 s (288 k-points) and 30 s (600 k-points) on 16 vCPUs (AMD EPYC).", "r²SCAN+rVV10 single point (12 atoms, 288 k-points): 27 s on 16 vCPUs (AMD EPYC).", "Together these used 20 vCPU-minutes."]}}